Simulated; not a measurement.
{"formula": "GdAg", "space_group": "Pm-3m", "property": "plasma frequency and Fermi velocity", "method": {"name": "r²SCAN", "program": "The DFT code and BoltzTraP2 26.3.1", "known_error": "In our tests on 28 metals, its plasma frequencies missed the measured ones by 13% in the median and were mostly too high, most of all in the magnets Fe and FeSn, at 1.7 and 2.6 times the measured."}, "notes": ["BoltzTraP2 interpolated the bands from 210 irreducible k-points. The sums over the Fermi surface are at 300 K, without spin–orbit coupling, averaged over magnetic domains. The plasma frequency is Drude's, unscreened. All electrons are taken to have one mean free path λ, which isn't calculated. Correlations that make electrons heavier are left out.", "These are the figures of the magnetic order that is given, and can change much with that order.", "The remaining notes are on the crystal's structure and ground state.", "r²SCAN can choose the wrong magnetic order in a metal."], "caution": "The crystal's structure or ground state is in some doubt; see the notes after the results.", "structure": {"cell": {"a": 3.658}, "sites": [["Gd", "1a", 0, 0, 0], ["Ag", "1b", 0.5, 0.5, 0.5]], "relaxed_in": "r²SCAN", "starting_structure": "a measured one from the Crystallography Open Database"}, "values": {"plasma_frequency_eV": 4.38, "rms_fermi_velocity_1e5_m_per_s": 5.61, "resistivity_times_mean_free_path_1e-16_ohm_m2": 15.1}, "ground_state": {"method": "r²SCAN", "program": "dft", "energy_above_hull_meV_per_atom": 0, "magnetic_order": "antiferromagnetic"}, "notes_on_the_results": {"notes": ["The remaining notes are on the crystal's structure and ground state.", "In its magnetic order, a distortion strains the crystal by up to 1.1%, which is averaged out in the structure that is given."]}, "run_times": {"this_property": ["r²SCAN single point with band energies, 3 runs (4 atoms, 2,106 k-points, spin-polarised): from 12 s (bands at 210 k-points) to 14 s (bands at 320 k-points) on 16 vCPUs (AMD EPYC), summing to 40 s.", "BoltzTraP2, band interpolation and Boltzmann transport, 2 runs (4 atoms, 8 bands): 11 s (90 irreducible k-points) and 12 s (210 irreducible k-points) on 4 vCPUs (AMD EPYC).", "Together these used 12 vCPU-minutes."]}}